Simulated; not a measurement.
{"material": "amorphous Ta₅₅Bi₃₅Ti₁₀ oxide", "family": "optical oxide films and glasses", "design": {"base": "Ta", "second": "Ti", "second_percent": 10, "third": "Bi", "third_percent": 35, "fourth": null, "fourth_percent": 0}, "nominal_atomic_percent": {"Bi": 11.29, "O": 67.74, "Ta": 17.74, "Ti": 3.23}, "method": "One cell of this glass, which learned potentials quenched from the melt and DFT then relaxed. One cell's values scatter about the glass's. Springs kept the hot anions from pairing. So fast a quench leaves more disorder than a real glass has, and the composition may really crystallise or unmix. VASP then calculated the cells in r²SCAN+rVV10 at one k-point, without spin. A cell counts as relaxed if no force is over 0.15 eV/Å. A learned potential proposes how the ions follow a strain or a field, and directions in which it slides are pinned. That can leave one cell's modulus a fifth too high. The moduli are Voigt's averages, an upper bound. Neighbours are counted within 1.32 times the cation's usual distance to its three nearest anions, and their means are over the cations. The mean bond length averages each kind of bond's median. The formation energy is from the elements' crystals and molecules, whose runs had their own cutoff and k-meshes, with no correction. The electrons' responses are plain r²SCAN's. ε∞ and the Born charges are from our DFT code, by perturbation theory on a 3×3×3 mesh, and the ions' part of κ from its r²SCAN+rVV10 forces at one k-point. For the charges and the ions' part, our DFT code first relaxed each cell's atoms and volume again, in r²SCAN+rVV10. ε∞, the other values and any relaxed structure shown are of the cells as VASP had relaxed them. The spectrum is VASP's, of independent electrons on a 2×2×2 mesh, with the empty bands raised by HSE06's shift. Tauc's line is fitted where α is 30,000 to 200,000 per cm, and no gap is given where it ends well below the cells' lowest transitions. The index is at 633 nm, from our DFT code's ε∞, with that spectrum's dispersion.", "check_against_measurements": {"summary": "Against measurements on dense films and bulk glasses of oxides and oxynitrides, this method's mean error, and its root-mean-square error in a change, were: density 1% low and 5% (45 cases); Young's modulus 18% low and 21% (29 cases); index 1% high and 3% (34 cases); dielectric constant κ 3% low and 37% (76 cases); Tauc gap 13% low and 23% (31 cases, and 1 with no value). Over amorphous materials of all sorts, they were 1% high and 2% for 50 bond lengths, and 1% high and 13% for 53 coordination numbers. No formation energy or thermal conductivity was compared. Those cases had ε∞, the Born charges and the forces from VASP, so the index and κ with our DFT code's haven't been compared with measurements.", "properties": {"density": {"bar": "met", "least_change_taken_as_resolved": "12%"}, "Young's modulus": {"bar": "missed, with an error in a change of 21% (23% among films), against a bar of 11% and 64% for predicting no change", "least_change_taken_as_resolved": "26%"}, "refractive index": {"bar": "missed, with an error in a change of 4.1% among films, against a bar of 3.5% and 19% for predicting no change", "least_change_taken_as_resolved": "7%"}, "dielectric constant κ": {"bar": "missed, with an error in a change of 37% (45% among films), against a bar of 15% and 90% for predicting no change", "least_change_taken_as_resolved": "57%"}, "Tauc gap": {"bar": "missed, with an error in a change of 23%, against a bar of 9% and 39% for predicting no change", "least_change_taken_as_resolved": "26%"}, "mean bond length": {"bar": "missed, with an error in a change of 2.7% among films, against a bar of 2% and 22% for predicting no change", "least_change_taken_as_resolved": "4%"}, "mean coordination number": {"bar": "missed, with an error in a change of 13% (15% among films), against a bar of 10% and 69% for predicting no change", "least_change_taken_as_resolved": "17%"}}}, "atoms_in_the_cell": {"Bi": 11, "O": 70, "Ta": 19, "Ti": 3}, "density_g_per_cm3": 7.681, "mean_coordination": 5.879, "mean_bond_length_angstrom": 2.091, "formation_energy_ev_per_atom": -2.612, "static_dielectric_constant": 22.417, "refractive_index": 2.202, "tauc_gap_ev": 4.208, "electronic_dielectric_constant": 4.616, "hse06_gap_between_levels_at_gamma_ev": 4.306, "failures": ["It gave no elastic constants. They came out unstable, which this method's noise can cause."], "structure_from_the_learned_potential": {"cubic_cell_side_angstrom": 11.619, "positions_angstrom": {"Bi": [[5.305, 1.259, 9.037], [0.642, 5.16, 10.168], [2.831, 10.794, 5.359], [10.921, 10.782, 3.318], [7.905, 3.762, 9.295], [9.814, 8.279, 6.537], [5.094, 6.663, 6.036], [7.072, 10.152, 5.571], [1.834, 2.541, 8.218], [6.807, 5.616, 2.333], [11.578, 9.498, 10.435]], "O": [[5.086, 9.784, 6.316], [5.05, 0.319, 10.963], [8.121, 1.387, 8.08], [11.055, 6.669, 2.569], [3.162, 7.988, 0.194], [7.838, 1.727, 1.299], [6.512, 8.004, 7.958], [9.937, 6.075, 6.527], [6.89, 0.705, 5.367], [4.439, 8.717, 2.172], [2.033, 9.928, 9.698], [4.209, 3.091, 4.446], [6.315, 9.927, 3.656], [9.808, 1.227, 5.97], [10.596, 4.052, 5.293], [7.421, 0.851, 10.406], [9.742, 3.111, 10.955], [8.522, 3.783, 7.21], [9.601, 9.188, 2.449], [3.309, 10.608, 0.707], [10.117, 0.417, 10.037], [10.96, 7.849, 4.797], [0.654, 2.911, 10.146], [5.39, 6.453, 1.055], [8.403, 10.825, 0.892], [0.856, 5.048, 0.736], [7.993, 4.494, 1.022], [0.558, 9.756, 7.223], [10.437, 3.832, 2.348], [4.492, 5.267, 7.453], [10.693, 1.556, 1.111], [3.794, 5.786, 4.587], [8.135, 3.215, 4.742], [1.18, 0.37, 11.093], [2.642, 4.76, 9.623], [2.377, 8.543, 5.508], [5.579, 0.636, 1.931], [6.721, 10.715, 8.304], [0.976, 5.701, 4.386], [5.243, 6.317, 10.003], [9.667, 10.722, 7.756], [10.102, 10.29, 5.206], [5.225, 8.88, 10.125], [3.745, 1.288, 6.684], [6.059, 9.942, 0.916], [8.435, 8.057, 4.931], [8.016, 7.415, 2.023], [5.606, 3.549, 9.521], [6.158, 2.658, 6.628], [3.141, 1.498, 9.719], [4.547, 0.206, 4.296], [0.715, 7.694, 9.296], [7.938, 5.878, 9.261], [10.05, 8.209, 11.561], [6.942, 5.624, 5.706], [2.208, 7.348, 2.726], [0.453, 0.956, 7.792], [1.823, 3.952, 6.024], [8.854, 5.682, 3.744], [1.821, 3.837, 2.997], [3.52, 8.285, 7.953], [4.052, 10.938, 8.803], [2.991, 10.352, 3.179], [7.145, 7.813, 11.332], [8.435, 9.762, 10.238], [0.832, 9.355, 0.703], [0.717, 11.616, 5.083], [0.96, 6.87, 6.727], [0.129, 4.325, 8.015], [0.794, 9.272, 3.279]], "Ta": [[2.362, 9.022, 1.713], [6.795, 0.201, 0.499], [1.234, 7.659, 4.32], [9.494, 7.486, 3.364], [5.128, 9.46, 8.285], [0.173, 5.013, 6.296], [11.281, 1.498, 10.977], [9.176, 3.004, 1.113], [8.435, 11.27, 9.137], [8.516, 8.913, 0.575], [8.653, 4.902, 5.513], [11.074, 11.551, 6.57], [0.325, 4.921, 2.462], [2.998, 11.317, 10.561], [5.004, 1.742, 5.442], [1.634, 8.327, 7.777], [5.034, 8.158, 0.381], [8.07, 2.027, 6.273], [4.919, 10.622, 2.642]], "Ti": [[6.784, 7.193, 9.598], [2.797, 4.305, 4.484], [4.417, 4.938, 9.195]]}}, "structure_relaxed_by_dft": {"cubic_cell_side_angstrom": 11.481, "positions_angstrom": {"Bi": [[5.126, 1.359, 8.837], [0.429, 5.142, 9.91], [2.963, 10.751, 5.385], [10.942, 10.579, 3.364], [7.786, 3.528, 9.205], [9.818, 8.125, 6.562], [4.895, 6.746, 6.023], [7.104, 9.991, 5.435], [1.806, 2.527, 8.153], [6.786, 5.447, 2.205], [11.465, 9.389, 10.365]], "O": [[5.098, 9.543, 6.201], [5.062, 0.175, 10.687], [8.275, 1.446, 8.006], [10.839, 6.652, 2.327], [2.998, 7.797, 0.244], [7.851, 1.857, 1.188], [6.567, 7.965, 8.039], [9.797, 5.891, 6.438], [6.878, 0.713, 5.245], [4.341, 8.519, 2.185], [2.094, 9.503, 9.41], [4.343, 3.423, 4.469], [6.212, 9.794, 3.581], [9.737, 1.076, 5.859], [10.289, 3.787, 5.221], [7.283, 1.241, 10.209], [9.677, 2.962, 10.608], [8.358, 3.752, 7.07], [9.503, 9.103, 2.519], [3.33, 10.394, 0.732], [9.972, 0.148, 10.085], [10.886, 7.604, 4.752], [0.783, 2.801, 10.116], [5.32, 6.32, 0.986], [8.226, 10.863, 1.399], [1.194, 5.421, 0.433], [8.121, 4.572, 0.807], [0.455, 9.552, 7.293], [10.687, 3.974, 1.949], [4.49, 5.184, 7.354], [10.731, 1.533, 1.031], [3.159, 6.104, 4.821], [7.852, 3.184, 4.607], [1.181, 0.006, 10.843], [2.456, 4.752, 9.297], [2.336, 8.559, 5.712], [5.506, 0.643, 1.735], [6.63, 10.673, 8.168], [0.764, 5.473, 4.3], [5.106, 6.419, 9.889], [9.456, 10.473, 7.775], [10.061, 10.051, 5.236], [4.701, 9.149, 10.101], [3.734, 1.397, 6.475], [6.017, 9.725, 0.96], [8.354, 7.879, 4.982], [7.824, 7.396, 2.066], [5.322, 3.552, 9.504], [6.155, 2.5, 6.709], [3.055, 1.27, 9.674], [4.538, 0.379, 4.123], [0.699, 7.333, 9.14], [8.045, 5.708, 9.25], [9.612, 8.506, 11.313], [6.704, 5.581, 5.53], [2.002, 7.006, 2.674], [0.299, 0.918, 7.974], [1.705, 3.669, 5.816], [8.755, 5.541, 3.614], [2.086, 4.011, 2.764], [3.652, 7.958, 7.856], [3.919, 10.827, 8.329], [2.976, 10.22, 3.19], [6.959, 7.858, 11.109], [7.688, 10.276, 10.596], [0.741, 9.233, 0.854], [0.805, 11.47, 5.241], [0.992, 6.694, 6.586], [0.102, 4.058, 7.85], [0.923, 9.01, 3.445]], "Ta": [[2.297, 8.787, 1.812], [6.823, 0.277, 0.39], [1.377, 7.385, 4.537], [9.42, 7.362, 3.341], [5.124, 9.365, 8.201], [0.043, 4.78, 6.108], [11.296, 1.315, 10.773], [9.265, 3.048, 0.95], [8.278, 11.304, 9.066], [8.171, 9.022, 0.815], [8.409, 4.888, 5.421], [10.989, 11.308, 6.651], [0.641, 5.179, 2.149], [3.179, 10.891, 10.335], [5.048, 1.876, 5.295], [1.731, 8.199, 7.788], [4.89, 8.03, 0.345], [8.089, 2.002, 6.1], [4.842, 10.521, 2.528]], "Ti": [[6.838, 6.941, 9.546], [2.703, 4.325, 4.427], [4.259, 4.987, 9.104]]}}, "run_times": ["r²SCAN response to a field in our DFT code, 8 runs (99 to 103 atoms): 44 to 66 s each on one H100.", "r²SCAN+rVV10 relaxation in our DFT code, 4 runs (99 to 103 atoms): 78 to 154 s each on 8 vCPUs (AMD EPYC, Intel Xeon).", "r²SCAN+rVV10 force constants in our DFT code, along moves proposed by the learned potential PET-MAD-S 1.6, 4 runs (99 to 103 atoms): 182 to 246 s each on 8 vCPUs (AMD EPYC)."]}